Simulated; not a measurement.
{"formula": "Tl2PuBr6", "space_group": "P2_1/c", "property": "electric field gradients and quadrupole couplings", "method": {"name": "r²SCAN+U (U = 1 eV on Pu)", "program": "dft", "known_error": "In our tests on 74 crystals, none a known magnet or with a U, 83 quadrupole couplings lay typically 10% from the measured ones, but small ones can be far off, and in four salts with nearly degenerate d orbitals Fe's Mössbauer splittings were mostly 1.6 to 3 times too large."}, "notes": ["The gradients are for atoms at rest. Vzz is the tensor's principal value of largest size. A coupling is the size of eQVzz/h, for the isotope's tabulated quadrupole moment Q (Stone, IAEA, INDC(NDS)-0833, 2021). A site's number counts its element's sites in the structure's order.", "Spin–orbit coupling is left out, which can move the gradients at and beside Tl and Pu. In our tests it moved some heavy elements' by next to nothing, and Bi's in Bi₂Se₃ by over half.", "We haven't compared a gradient at Tl with measurement, so the known error doesn't cover it.", "The gradients are those of the magnetic state, whose order, uneven filling of the orbitals or slight distortion can give a site a gradient or an asymmetry that the structure's symmetry forbids. Where it makes a site's atoms differ, the largest is given. An NQR line leaves out the hyperfine field of that order, which would split it.", "The remaining notes are on the crystal's structure and ground state.", "r²SCAN+U can choose the wrong magnetic order, or give one to a crystal that really has none."], "caution": "The crystal's structure or ground state is in some doubt; see the notes after the results.", "structure": {"cell": {"a": 7.383, "b": 8.435, "c": 12.626, "beta": 123.66}, "sites": [["Tl", "4e", 0.2768, 0.0901, 0.7475], ["Pu", "2a", 0, 0, 0], ["Br", "4e", 0.16, 0.0293, 0.2553], ["Br", "4e", 0.2165, 0.7149, 0.0432], ["Br", "4e", 0.355, 0.1752, 0.0463]], "relaxed_in": "r²SCAN+U (U = 1 eV on Pu)", "starting_structure": "a calculated one from the Alexandria database"}, "values": {"sites": {"Tl": {"Vzz_1e21_V_per_m2": -3.64, "asymmetry": 0.4}, "Pu": {"Vzz_1e21_V_per_m2": null}, "Br1": {"Vzz_1e21_V_per_m2": 9.14, "asymmetry": 0.67, "Vzz_axis": "at 20° to its shortest bond (to Pu)", "isotope": "79Br", "quadrupole_coupling_size_MHz": 68.2, "highest_NQR_line_MHz": 36.6}, "Br2": {"Vzz_1e21_V_per_m2": 10.6, "asymmetry": 0.78, "Vzz_axis": "at 16° to its shortest bond (to Pu)", "isotope": "79Br", "quadrupole_coupling_size_MHz": 79.1, "highest_NQR_line_MHz": 43.4}, "Br3": {"Vzz_1e21_V_per_m2": 8.73, "asymmetry": 0.42, "Vzz_axis": "at 16° to its shortest bond (to Pu)", "isotope": "79Br", "quadrupole_coupling_size_MHz": 65.2, "highest_NQR_line_MHz": 33.5}}}, "ground_state": {"method": "r²SCAN+U", "program": "dft", "energy_above_hull_meV_per_atom": 7, "magnetic_order": "ferromagnetic"}, "notes_on_the_results": {"notes": ["In 10²¹ V/m², Vzz comes out as −21.3 (asymmetry 0.22) at Pu. That isn't given as a value, since the f shell may be partly filled, and this calculation can't be relied on for which of its orbitals are filled.", "By Löwdin's projections, Br1's p orbital along the axis of Vzz holds 1.70 electrons, and the two across it 1.79 each on average; Br2's p orbital along the axis of Vzz holds 1.69 electrons, and the two across it 1.80 each on average; Br3's p orbital along the axis of Vzz holds 1.70 electrons, and the two across it 1.78 each on average. These counts move charge from anions to cations, so they compare only between sites with like neighbours, and to about 0.03 electron. In our tests an imbalance of under 0.2 electron followed the gradient poorly.", "The remaining notes are on the crystal's structure and ground state.", "The ground state's moments on plutonium are the spins alone, without the orbital moments that spin–orbit coupling brings. The real moments on plutonium, and their order, may be quite different, or they may vanish.", "The spins lie 7.4 Å or more apart and hardly couple, so they would be paramagnetic at all but the lowest temperatures.", "The electrons with a U may settle in several states, and this is the lowest that a search found in this cell."]}, "run_times": {"this_property": ["r²SCAN+U single point with electric field gradients (18 atoms, 72 k-points, spin-polarised): 79 s on 16 vCPUs (Intel Xeon).", "r²SCAN+U single point (18 atoms, 72 k-points, spin-polarised): 92 s on 16 vCPUs (Intel Xeon).", "Together these used 46 vCPU-minutes."]}}